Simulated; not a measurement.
{"formula": "BiInGa2S6", "space_group": "C2/c", "property": "refractive index and optical absorption", "method": {"name": "r²SCAN by independent particles, moved to HSE06's gap, without excitons, local fields, phonons or spin–orbit coupling", "program": "dft", "known_error": "In our tests on 54 crystals with direct gaps over 1.2 eV, it missed the refractive index measured below the gap by 3% on average, while Abbe numbers were about a quarter too high, and absorption near the edge was often only half the measured."}, "notes": ["If p, d or f levels of Bi form a band edge, spin–orbit coupling mixes them, which can brighten a weak or forbidden transition, though not one that parity forbids, and can shrink the spread between polarisations.", "The onsets share the error of HSE06's gap. In our tests on 150 semiconductors to which it gave 1 to 4 eV, HSE06 missed the measured gap by 0.3 eV on average, and was up to about 1 eV too narrow in ionic ones.", "Coordinates of k are in the reciprocal axes of the conventional cell."], "caution": "Some of these results are doubtful; see the notes after them.", "structure": {"cell": {"a": 12.255, "b": 11.786, "c": 6.571, "beta": 101.11}, "sites": [["Bi", "4e", 0, 0.1015, 0.25], ["In", "4e", 0, 0.7144, 0.25], ["Ga", "8f", 0.188, 0.4134, 0.2956], ["S", "8f", 0.1214, 0.101, 0.6548], ["S", "8f", 0.1275, 0.2582, 0.1032], ["S", "8f", 0.1397, 0.4225, 0.6164]], "relaxed_in": "r²SCAN", "starting_structure": "a calculated one from the Alexandria database"}, "values": {"refractive_index_at_long_wavelengths": 2.71, "electronic_permittivity": 7.32, "refractive_index_at_589_nm": 2.98, "refractive_index_at_589_nm_by_polarisation": {"at 36° from a": 2.93, "along b": 2.98, "at 47° from c": 3.01}, "birefringence_at_long_wavelengths": 0.072, "birefringence_at_589_nm": 0.083, "abbe_number": null, "onset_of_direct_absorption_at_1_per_μm_eV": 2.61, "onset_above_band_gap_eV": 0.44, "onset_of_direct_absorption_at_10_per_μm_eV": 2.86, "direct_absorption_at_589_nm_per_μm": 0, "efficiency_of_an_ideal_solar_cell_0.5_μm_thick_by_direct_absorption_percent": 8.6}, "ground_state": {"method": "r²SCAN", "program": "dft", "energy_above_hull_meV_per_atom": 46, "magnetic_order": "none"}, "notes_on_the_results": {"notes": ["Every transition is moved up by 0.46 eV, which makes the least direct gap 2.52 eV, as in HSE06. The band gap in HSE06 is 2.17 eV, and without phonons nothing is absorbed between the two.", "The transition across r²SCAN's least direct gap, at a point near k = (0, 0.35, 0), is forbidden or nearly so: its Kane energy 2|p|²/m is under 0.01 eV. The first transition at that point whose mean Kane energy is 1 eV or more lies 0.38 eV higher.", "Some polarisation reaches 1 per μm at 2.59 eV, and at 2.68 eV all of them do, a spread of 0.08 eV. The first polarisation lies perpendicular to the bc plane and the last along c, 88° apart.", "Up to 10 eV, the mean ε₂, smoothed by 0.1 eV, has a peak of 12 at 4.9 eV.", "The mean index rises by 0.3484 from 656 to 486 nm, for an Abbe number of 5.7, which doesn't count, since the crystal absorbs at or near those wavelengths.", "Sunlight (AM1.5G) offers 11.1 mA/cm² above the band gap of 2.17 eV, of which a film 500 nm thick on a mirror, with no reflection at its front, absorbs 5.1 by direct transitions. With only the radiative loss of a perfect absorber with that gap, a film's efficiency would be 8.6%. With so indirect a gap a real film also absorbs with a phonon's help, as silicon does, and could be far more efficient.", "Spin–orbit coupling, which is left out, narrows the least direct gap by 0.27 eV, and may move the onsets by as much.", "The remaining notes are on the crystal's structure and ground state.", "Spin–orbit coupling narrows the gap in r²SCAN little, if at all. In our tests on such compounds of Pb, Bi or Po, that gap was typically 20 to 30% narrower than HSE06's, which may itself be too wide."]}, "run_times": {"this_property": ["HSE06 single point with band energies (20 atoms, 24 k-points, bands at 6 k-points): 31 s on 16 vCPUs (AMD EPYC).", "r²SCAN single point with independent-particle optics (20 atoms, 40 k-points, 20-point k-mesh for the optics, 177 bands, k·p interpolation between the k-points): 1.9 min on 4 vCPUs (AMD EPYC).", "r²SCAN single point with independent-particle optics (20 atoms, 40 k-points, 1 k-point for the optics, 34 empty bands): 31 s on 4 vCPUs (AMD EPYC).", "Together these used 18 vCPU-minutes."]}}